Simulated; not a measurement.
{"formula": "Fe6Pd12Cu", "space_group": "R-3", "property": "relaxed structure and formation energy", "method": {"name": "r²SCAN", "program": "dft", "known_error": "On magnetic metals in our tests, it missed measured formation enthalpies by 0.08 eV per atom and volumes by 2% on average. Its competing phases and elements may have used any of our builds. Put on one zero, their energies agreed within 0.13 meV per atom in nine of ten, but about one magnetic run in fifty ended in another state."}, "notes": ["A learned potential took the relaxation's first steps, and DFT finished it. No distortion of lower symmetry was looked for, except any that an order of spins or orbitals brings, so the crystal may be unstable against one.", "The hull is built from a list of measured and predicted phases of these elements, in the same method. Most of those were relaxed by a learned potential and then loosely by DFT, which in a few left the potential's cell as it was.", "In our tests the cohesive energies of 22 transition metals missed by 0.4 eV per atom on average, and a compound carries its elements' errors in proportion.", "The states at the Fermi level are averaged over about 0.1 eV.", "A label such as Pd1 counts that element's sites, in the structure's order.", "The formation energy is relative to ferromagnetic bcc Fe, fcc Pd (ferromagnetic in r²SCAN, unlike the real metal; the moments lower that metal by about 10 meV per Pd atom) and fcc Cu.", "Our list of phases has no other structure of this formula, so none was compared.", "r²SCAN puts the magnetic metals Cr, Fe and Co too low in energy beside many of their compounds, so one that has been made can seem unstable, most of all where that element is among its competing phases. In our tests, the formation energies of CoSb, Co₂P, Zr₂Co, HfCo₂, FeGe, FeSi and Cr₃Si lay about 0.1 to 0.2 eV per atom above measured ones, but those of Pt's alloys with Cr or Fe (CrPt₃, FePt, FePt₃ and Fe₃Pt) lay about as far below.", "r²SCAN can give a metal moments that are too large, or that the real one lacks, and can choose the wrong order."], "values": {"formation_energy_eV_per_atom": -0.115, "energy_above_hull_meV_per_atom": 47, "cohesive_energy_eV_per_atom": 4.38, "band_gap_eV": 0.0, "states_at_fermi_level_per_eV_per_atom": 0.61, "unenhanced_sommerfeld_coefficient_mJ_per_K2_per_mol_of_atoms": 1.43, "density_g_per_cm3": 10.39, "volume_Å3_per_atom": 14.09, "magnetic_order": "ferromagnetic", "kind_of_order_is_decided_in_this_method": true, "net_moment_μB_per_formula_unit": 23.16, "dimensions_of_bonding": 3, "is_polar": false, "nearest_neighbours_Å": {"Fe–Pd": 2.62, "Pd–Cu": 2.74}, "neighbours": {"Fe": "9 Pd at 2.62 to 2.75 Å and 3 Fe (2 at 2.71 and 1 at 2.83 Å) [cuboctahedron]", "Pd1": "4 Fe at 2.62 to 2.75 Å, 7 Pd at 2.66 to 2.80 Å and 1 Cu at 2.74 Å [cuboctahedron]", "Pd2": "5 Fe at 2.63 to 2.74 Å, 6 Pd at 2.66 to 2.80 Å and 1 Cu at 2.75 Å [cuboctahedron]", "Cu": "12 Pd (6 at 2.74 and 6 at 2.75 Å) [cuboctahedron]"}, "shortest_distances_of_other_pairs_Å": {"Fe–Cu": 3.83}, "lowest_mixture_of_other_formulas": [{"formula": "FePd2", "space_group": "I4/mmm", "share_of_atoms": 0.789, "formation_energy_eV_per_atom": -0.161, "structure_is_from": "Alexandria"}, {"formula": "FePd2Cu", "space_group": "I4/mmm", "share_of_atoms": 0.21, "formation_energy_eV_per_atom": -0.166, "structure_is_by_analogy": true}], "energy_above_that_mixture_meV_per_atom": 47}, "structure": {"cell": {"a": 11.82, "c": 6.638}, "sites": [["Fe", "18f", 0.0291, 0.2758, 0.3384], ["Pd", "18f", 0.0089, 0.1398, 0.6649], ["Pd", "18f", 0.0664, 0.5598, 0.671], ["Cu", "3a", 0, 0, 0]], "relaxed_in": "r²SCAN", "before_relaxation": {"source": "a calculated one from the Alexandria database", "space_group": "R-3", "cell": {"a": 11.912, "c": 6.697}, "sites": [["Fe", "18f", 0.0302, 0.2772, 0.3362], ["Pd", "18f", 0.0099, 0.1403, 0.6644], ["Pd", "18f", 0.0663, 0.5594, 0.6717], ["Cu", "3a", 0, 0, 0]]}}, "run_times": {"relaxation_and_ground_state": ["The learned potential PET-OMat, first guess at the structure, which DFT may not use (19 atoms): 8 s on 4 vCPUs (Intel Xeon).", "r²SCAN single point (19 atoms, 32 k-points, spin-polarised): 39 s on 4 vCPUs (Intel Xeon).", "r²SCAN single point, 18 runs: from 13 s (19 atoms, 200 k-points, light settings) to 4.8 min (38 atoms, 108 k-points, spin-polarised, light settings) on 16 vCPUs (Intel Xeon), summing to 29 min.", "r²SCAN relaxation, 5 runs (spin-polarised): from 35 s (19 atoms, 175 k-points, 4 steps) to 8.5 min (38 atoms, 90 k-points, 9 steps) on 16 vCPUs (Intel Xeon), summing to 21 min.", "r²SCAN single point with band energies (19 atoms, 392 k-points, bands at 154 k-points, spin-polarised): 2.3 min on 16 vCPUs (Intel Xeon).", "Together these used 14 vCPU-hours."]}}